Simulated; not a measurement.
{"property": "formation energy and charge levels of a defect in a 2D semiconductor or insulator", "host": "monolayer GeS (puckered)", "formula": "GeS", "defect": "an adatom of F", "symbol": "F_ad", "series": ["Adatoms on monolayer GeS, with what is put in changing", "Monolayers with F as an adatom, with the host changing"], "method": "Plane-wave PAW DFT in our DFT code, on a free-standing monolayer that repeats only in its plane, with no symmetry and no vibrations. r²SCAN+rVV10 made 99 rough relaxations in a cell of 48 sites at one k-point, from different sites, remade bonds, random moves and net spins, and from the lowest neutral shapes among 120 relaxations in the learned potential PET-MAD and in another. r²SCAN+rVV10 relaxed the lowest few at each charge in the main cell of 100 sites at Γ, and HSE06, which has no dispersion here, relaxed the lowest few of those, and each charge's shape at the next. r²SCAN+rVV10 also tried HSE06's lowest. rev-vdW-DF2 relaxed only r²SCAN+rVV10's lowest, or failing that HSE06's. Each of these three functionals has its own lattice, which is held. Forces were brought under 0.025 eV/Å. The charges from −2 to +2 were tried. The screened hybrid is a single point on HSE06's structure. It is r²SCAN with a share of exact exchange that follows the sheet's calculated screening, from 12% at short range to 100% at long range. Spin–orbit coupling is only in the values that name it, which are single points with any moment along the normal. Each listed charge's lowest state in the main cell was tested by our DFT code's search for lower electronic states. A charged cell is corrected to a lone defect by our own form of the dielectric-slab correction (after Komsa and others, Phys. Rev. X 4, 031044), with r²SCAN+rVV10's static polarisabilities and the far atoms' potentials.", "lab_check_and_known_error": "This kind missed its lab check for levels, sites and ionisation energies, and passed it for the type of doping. The levels were measured by tunnelling in Mo and W dichalcogenides on substrates, while these sheets are free, and are themselves uncertain by 0.1 to 0.35 eV. With spin–orbit shifts added, HSE06's one-electron levels missed 21 measured depths by 0.30 eV on average (14% of the gap, against a mark of 10%), mostly by being shallower, and ordered 87% of clearly different pairs rightly. Its charge transition levels missed 12 by 0.29 eV (15%), the screened hybrid's by 0.27 (14%), and both ordered only 55% rightly. HSE06 had the measured type of doping in 24 of 26 cases, and the site, shape or spin in 10 of 14, some of them measured on thicker crystals, and two hosts' ionisation energies missed by 3% on average. Before doubtful measurements were set aside those were 25 of 29, 10 of 15 and, for three hosts, 6%. No formation energy was checked against a measurement. In r²SCAN+rVV10, and mostly in Mo and W dichalcogenides, a cell about twice as large moved formation energies and levels by 0.02 eV on average (under 1% of the mean energy or gap), though a shallow carrier's can move by 0.2. In that functional VASP repeated 49 formation energies to 0.02 eV on average (0.7% of their mean size), and 99 levels to under 0.01 eV (0.3% of the gap). In 59 cases from across this kind, a search with three times the starts found an HSE06 state that was over 0.1 eV lower (4% of a typical gap) at 10 of 195 charges, by up to 0.85 eV, though at none in a Mo or W dichalcogenide.", "definitions": "A defect counts as named while its guests stay near their sites and no other atom leaves its own by most of a bond. Other defects of the same atoms, such as swaps, weren't searched in full. Charge transition levels are thermodynamic, between the lowest shapes and spins found at each charge, and include the weakly screened energy of charging a sheet in vacuum. Of the band gaps, only the screened hybrid's and G₀W₀'s have that energy too, so a level just beyond another method's edge (a negative depth) can be inside a free sheet's gap. The screened hybrid's depths can be a few tenths of an eV too large, as its gap is mostly wider than G₀W₀'s and lacks spin–orbit coupling. A substrate or a dielectric would narrow the gap, and make donors and acceptors shallower. A carrier spreads over the cell if its mean weight on the outer half of the atoms is over 60% of that on all. A charge that is only such a carrier isn't counted, and a method that doesn't hold a charge has no value for its levels. A defect that is positive at mid-gap acts as a donor, and one that is negative as an acceptor, while a neutral one may still be a deep trap. There two charges are given where a level lies within 0.1 eV, and a neutral defect's spread carrier counts as given up. The screening length is 2π times the in-plane polarisability. One-electron levels are Kohn–Sham eigenvalues above that method's valence band, aligned by the far atoms with no charge correction. They're among the ten bands on either side of the last filled one, less those that spread over the cell. Without spin or spin–orbit coupling each holds two electrons. HSE06's solid reservoirs have r²SCAN+rVV10's cells, which are scaled to its own minimum unless they hold layers, chains or molecules. In a limit that is rich in one of the host's elements, the monolayer sets the other's, and no further compound is considered. A method in which the monolayer is unstable against its elements has no such limits. Heights count from the bent sheet, and nearest atoms are in Å from the defect's middle, with z along the normal. Moments are Hirshfeld's. A small v is a vacancy.", "notes": ["At the charge +2, r²SCAN+rVV10 didn't hold a further hole at the defect.", "At the charge -2, r²SCAN+rVV10 didn't hold a further electron at the defect."], "host_values": {"lattice_constants_Å": {"HSE06": [3.543, 4.653], "r²SCAN+rVV10": [3.533, 4.606], "rev-vdW-DF2": [3.67, 4.376]}, "bonds_in_HSE06_Å": {"Ge–S": [2.4, 2.41]}, "band_gap_eV": {"HSE06": 2.46, "screened hybrid": 3.46, "r²SCAN+rVV10": 1.98, "rev-vdW-DF2": 1.65, "r²SCAN+rVV10 with spin–orbit coupling": 1.96, "G₀W₀ from r²SCAN, on HSE06's structure": 3.44}, "valence_band_from_the_vacuum_eV": {"HSE06": -5.59, "screened hybrid": -6.14, "r²SCAN+rVV10": -5.34, "rev-vdW-DF2": -5.16, "r²SCAN+rVV10 with spin–orbit coupling": -5.34}, "static_screening_length_in_r²SCAN+rVV10_Å": 34.8, "carriers_trapped_by_the_perfect_sheet": {"about": "In the same cells and methods, the sheet with no defect was searched for a pair of holes or of electrons that traps itself, from joined atoms and broken bonds, and in HSE06 for a single carrier, from a few distortions. A positive depth means that they are lower trapped than in the band, and a negative one that the state is metastable. No barrier to trapping was calculated, and none of this was checked against a measurement.", "states": [{"carriers": "an electron", "structure_in_HSE06": "No bond is made or broken. The sheet bends by 0.1 Å across the cell. The largest moment is 0.28 μB, on Ge.", "transition": "(0/-1)", "below_the_conduction_band_eV": {"HSE06": -0.33, "screened hybrid": 0.19}}, {"carriers": "two electrons", "structure_in_HSE06": "One S lies 0.87 Å outwards and 0.64 Å sideways from a site of S, with 2 Ge at 2.31 Å. From it, that site's other neighbours are 1 Ge at 3.06 Å. Of the host's atoms, these have drawn apart: Ge–S from 2.41 to 3.12 Å and Ge–S from 2.41 to 3.13 Å. The sheet bends by 0.4 Å across the cell.", "transition": "(0/-2)", "below_the_conduction_band_eV": {"HSE06": -0.29, "screened hybrid": 0.2, "r²SCAN+rVV10": -0.5}}, {"carriers": "a hole", "structure_in_HSE06": "No bond is made or broken. The sheet bends by 0.2 Å across the cell. The largest moment is 0.40 μB, on Ge.", "transition": "(+1/0)", "above_the_valence_band_eV": {"HSE06": -0.45, "screened hybrid": 0.01}}, {"carriers": "two holes", "structure_in_HSE06": "One S lies 0.40 Å outwards and 1.13 Å sideways from a site of S, with 3 Ge at 2.27, 2.50 and 2.58 Å. From it, that site's other neighbours are 1 Ge at 4.03 Å. The sheet bends by 0.5 Å across the cell.", "transition": "(+2/0)", "above_the_valence_band_eV": {"HSE06": -0.61, "screened hybrid": -0.24, "r²SCAN+rVV10": -0.97}}]}, "formation_energy_eV_per_formula_unit": {"HSE06": -0.44, "r²SCAN+rVV10": -0.32, "rev-vdW-DF2": -0.46}}, "formation_energy_when_neutral_eV": {"from F₂ gas": {"HSE06": -2.16, "r²SCAN+rVV10": -2.38, "rev-vdW-DF2": -2.29}}, "energy_released_as_the_free_neutral_atom_joins_the_sheet_eV": {"HSE06": 2.94, "r²SCAN+rVV10": 3.24, "rev-vdW-DF2": 3.47}, "charge_with_the_Fermi_level_at_mid_gap": {"HSE06": "-1", "screened hybrid": "-1", "r²SCAN+rVV10": "-1", "rev-vdW-DF2": "-1"}, "charges_stable_within_the_gap": {"HSE06": [1, -1], "screened hybrid": [1, -1]}, "charge_transition_levels": [{"transition": "(+1/0)", "from_the_vacuum_eV": {"HSE06": -4.25, "screened hybrid": -4.38, "r²SCAN+rVV10": -4.42, "rev-vdW-DF2": -4.54, "r²SCAN+rVV10 with spin–orbit coupling": -4.43}, "above_the_valence_band_eV": {"HSE06": 1.34, "screened hybrid": 1.76, "r²SCAN+rVV10": 0.91, "rev-vdW-DF2": 0.61, "r²SCAN+rVV10 with spin–orbit coupling": 0.91}, "below_the_conduction_band_eV": {"HSE06": 1.12, "screened hybrid": 1.7, "r²SCAN+rVV10": 1.07, "rev-vdW-DF2": 1.04, "r²SCAN+rVV10 with spin–orbit coupling": 1.05}, "notes_on_the_results": {"caution": ["In HSE06 the charge 0 is never the lowest (negative U)."]}}, {"transition": "(0/-1)", "from_the_vacuum_eV": {"HSE06": -4.69, "screened hybrid": -4.71, "r²SCAN+rVV10": -4.63, "rev-vdW-DF2": -4.63, "r²SCAN+rVV10 with spin–orbit coupling": -4.64}, "above_the_valence_band_eV": {"HSE06": 0.9, "screened hybrid": 1.43, "r²SCAN+rVV10": 0.7, "rev-vdW-DF2": 0.53, "r²SCAN+rVV10 with spin–orbit coupling": 0.7}, "below_the_conduction_band_eV": {"HSE06": 1.55, "screened hybrid": 2.03, "r²SCAN+rVV10": 1.28, "rev-vdW-DF2": 1.13, "r²SCAN+rVV10 with spin–orbit coupling": 1.26}, "notes_on_the_results": {"caution": ["In HSE06 the charge 0 is never the lowest (negative U)."]}}, {"transition": "(+1/-1)", "from_the_vacuum_eV": {"HSE06": -4.47, "screened hybrid": -4.55, "r²SCAN+rVV10": -4.53, "rev-vdW-DF2": -4.58, "r²SCAN+rVV10 with spin–orbit coupling": -4.53}, "above_the_valence_band_eV": {"HSE06": 1.12, "screened hybrid": 1.6, "r²SCAN+rVV10": 0.81, "rev-vdW-DF2": 0.57, "r²SCAN+rVV10 with spin–orbit coupling": 0.81}, "below_the_conduction_band_eV": {"HSE06": 1.34, "screened hybrid": 1.86, "r²SCAN+rVV10": 1.17, "rev-vdW-DF2": 1.08, "r²SCAN+rVV10 with spin–orbit coupling": 1.15}}], "agreement_of_the_methods": "HSE06, r²SCAN+rVV10 and rev-vdW-DF2 agree on the sign of the formation energy from the elements, and span 0.22 eV, or 9% of the largest. HSE06, screened hybrid, r²SCAN+rVV10 and rev-vdW-DF2 agree on its charge at mid-gap. From the vacuum, the 4 functionals' (+1/0) levels span 0.29 eV, or 12% of HSE06's gap. From the vacuum, the 4 functionals' (0/-1) levels span 0.08 eV, or 3% of HSE06's gap. From the vacuum, the 4 functionals' (+1/-1) levels span 0.11 eV, or 4% of HSE06's gap.", "states": [{"charge": 1, "method": "HSE06", "net_spin_μB": 0, "structure": "One F lies 1.01 Å beyond the sheet's outer plane of atoms, in line with a site of S on the sheet's far side along the normal, with 1 Ge at 1.72 Å.", "Bader_charges_e": ["F -0.72"], "one_electron_levels_in_the_gap_eV": {"HSE06": [], "r²SCAN+rVV10 with spin–orbit coupling": ["1.81 (×2): empty"]}, "charge_correction_eV": 0.64, "nearest_atoms": ["F 0.00 0.00 2.27", "Ge 0.00 -0.99 0.86", "S 1.81 -2.25 1.00", "S -1.81 -2.25 1.00", "S 1.79 2.44 1.04", "S -1.79 2.44 1.04", "S 0.00 0.16 -1.03"]}, {"charge": 0, "method": "HSE06", "net_spin_μB": 1, "structure": "One F lies 1.76 Å beyond the sheet's outer plane of atoms, in line with a site of Ge along the normal, with 1 Ge at 1.78 Å.", "largest_moments_μB": ["Ge 0.32", "S 0.27", "F 0.10", "S 0.07", "S 0.07"], "Bader_charges_e": ["F -0.73"], "one_electron_levels_in_the_gap_eV": {"HSE06": ["0.33: up, filled, 56% on S, 37% on Ge, 7% on F", "1.61: down, empty, 52% on S, 40% on Ge, 8% on F"], "r²SCAN+rVV10 with spin–orbit coupling": ["0.29: filled", "1.07: empty"]}, "nearest_atoms": ["F 0.00 0.00 3.01", "Ge 0.00 -0.17 1.24", "S -1.80 -1.67 1.07", "S 1.80 -1.67 1.07", "Ge -3.57 0.01 1.26", "Ge 3.57 0.01 1.26", "S -1.76 2.93 0.87", "S 1.76 2.93 0.87"], "next_states_found": [{"higher_by_eV": {"HSE06": 0.11}, "net_spin_μB": 1, "structure": "One F lies 0.69 Å beyond the sheet's outer plane of atoms, in line with a site of S on the sheet's far side along the normal, with 1 Ge at 1.75 Å."}, {"higher_by_eV": {"HSE06": 0.17}, "net_spin_μB": 1, "structure": "One F lies 2.16 Å beyond the sheet's outer plane of atoms, leaning from its nearest atom, with 1 Ge at 1.78 Å. Of the host's atoms, these have drawn apart: Ge–S from 2.40 to 3.51 Å. The sheet bends by 0.2 Å across the cell."}]}, {"charge": -1, "method": "HSE06", "net_spin_μB": 0, "structure": "One F lies 2.19 Å beyond the sheet's outer plane of atoms, leaning from its nearest atom, with 1 Ge at 1.79 Å. Of the host's atoms, these have drawn apart: Ge–S from 2.40 to 3.32 Å. The sheet bends by 0.2 Å across the cell.", "Bader_charges_e": ["F -0.77"], "one_electron_levels_in_the_gap_eV": {"HSE06": ["0.17: filled, 63% on S, 36% on Ge"], "r²SCAN+rVV10 with spin–orbit coupling": ["0.18 (×2): filled"]}, "charge_correction_eV": 0.72, "nearest_atoms": ["F 0.00 0.00 3.65", "Ge 0.00 0.92 2.11", "S -1.84 -0.49 1.22", "S 1.84 -0.49 1.22", "Ge 0.00 -3.34 1.38"]}], "lowest_neutral_shapes_of_the_search": [{"method": "r²SCAN+rVV10, roughly, in the small cell", "above_the_lowest_eV": 0.0, "net_spin_μB": 1, "structure": "One F lies 1.75 Å beyond the sheet's outer plane of atoms, in line with a site of Ge along the normal, with 1 Ge at 1.77 Å."}, {"method": "r²SCAN+rVV10, roughly, in the small cell", "above_the_lowest_eV": 0.13, "net_spin_μB": 1, "structure": "One F lies 0.71 Å beyond the sheet's outer plane of atoms, in line with a site of S on the sheet's far side along the normal, with 1 Ge at 1.75 Å."}, {"method": "r²SCAN+rVV10, roughly, in the small cell", "above_the_lowest_eV": 0.32, "net_spin_μB": 1, "structure": "One Ge lies 1.23 Å outwards and 1.17 Å sideways from a site of Ge, with 1 F at 1.78 Å and 2 S at 2.44 Å. From it, that site's other neighbours are 1 S at 4.28 Å. One F lies 0.88 Å outwards and 0.57 Å sideways from a site of Ge, with 1 Ge at 1.78 Å."}, {"method": "r²SCAN+rVV10, roughly, in the small cell", "above_the_lowest_eV": 0.59, "net_spin_μB": 1, "structure": "One F lies 0.67 Å beyond the sheet's outer plane of atoms, leaning from its nearest atom, with 1 Ge at 1.80 Å. Of the host's atoms, these have drawn together: Ge–S from 3.49 to 2.47 Å. Of the host's atoms, these have drawn apart: Ge–S from 2.41 to 4.02 Å. The sheet bends by 0.3 Å across the cell."}], "run_times": ["r²SCAN+rVV10 single point in our DFT code (48 atoms): 17 s on 4 vCPUs (AMD EPYC).", "r²SCAN+rVV10 rough relaxations of the search, up to eight in turn, in our DFT code, 20 runs (49 atoms): 47 to 5,251 s each on 4 vCPUs (AMD EPYC, Intel Xeon).", "relaxations with a learned potential, and not DFT (49 atoms): 11 s on one shared H100.", "relaxations with the learned potential PET-MAD, and not DFT (49 atoms): 190 s on 16 vCPUs (AMD EPYC).", "r²SCAN+rVV10 single point in our DFT code, 5 runs (100 to 101 atoms): 40 to 148 s each on 16 vCPUs (AMD EPYC, Intel Xeon).", "r²SCAN+rVV10 relaxation in our DFT code, 10 runs (101 atoms): 79 to 576 s each on 16 vCPUs (AMD EPYC, Intel Xeon).", "HSE06 single point in our DFT code (100 atoms): 12 s on one H200.", "HSE06 relaxation in our DFT code, 9 runs (101 atoms): 16 to 38 s each on one H100.", "HSE06 search for a lower electronic state in our DFT code, 3 runs (101 atoms): 38 to 47 s each on one H100.", "r²SCAN+rVV10 search for a lower electronic state in our DFT code, 3 runs (101 atoms): 155 to 218 s each on 16 vCPUs (AMD EPYC, Intel Xeon).", "screened hybrid single point in our DFT code (100 atoms): 31 s on one H200.", "screened hybrid single point with a search for a lower electronic state in our DFT code, 3 runs (101 atoms): 44 to 101 s each on one H100.", "rev-vdW-DF2 single point in our DFT code (100 atoms): 22 s on 16 vCPUs (AMD EPYC).", "rev-vdW-DF2 relaxation with a search for a lower electronic state in our DFT code, 3 runs (101 atoms): 261 to 317 s each on 16 vCPUs (AMD EPYC, Intel Xeon).", "r²SCAN+rVV10 spin–orbit single point in our DFT code (100 atoms): 10 s on one H200.", "r²SCAN+rVV10 spin–orbit single point with a search for a lower electronic state in our DFT code, 3 runs (101 atoms): 12 to 29 s each on one H100."]}